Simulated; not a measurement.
{"formula": "KVO2(SeO4)·H2O", "space_group": "P2_1/c", "property": "band gap", "method": {"name": "HSE06, without phonons or spin–orbit coupling, but for the values that name the coupling", "program": "dft"}, "notes": ["Coordinates of k are in the reciprocal axes of the conventional cell."], "structure": {"cell": {"a": 7.375, "b": 10.554, "c": 10.266, "beta": 131.83}, "sites": [["K", "4e", 0.1652, 0.0718, 0.2425], ["V", "4e", 0.4205, 0.0889, 0.7526], ["H", "4e", 0.0582, 0.618, 0.0279], ["H", "4e", 0.0501, 0.6657, 0.8791], ["Se", "4e", 0.3999, 0.6978, 0.3616], ["O", "4e", 0.0462, 0.1571, 0.587], ["O", "4e", 0.1885, 0.7024, 0.8002], ["O", "4e", 0.2587, 0.5588, 0.268], ["O", "4e", 0.3017, 0.5485, 0.582], ["O", "4e", 0.3705, 0.0374, 0.5825], ["O", "4e", 0.3807, 0.1866, 0.9259], ["O", "4e", 0.4816, 0.2319, 0.2273]], "relaxed_in": "r²SCAN", "starting_structure": "a calculated one from the Materials Project"}, "values": {"band_gap_eV": 4.49, "gap_type": "indirect", "valence_top_at": "zone-boundary point k = (0.5, 0, −0.5)", "conduction_bottom_at": "Γ", "least_direct_gap_eV": 4.55, "least_direct_gap_at": "Γ", "band_gap_with_spin_orbit_eV": 4.49}, "ground_state": {"method": "r²SCAN", "program": "dft", "energy_above_hull_meV_per_atom": 8, "band_gap_eV": 3.14, "magnetic_order": "none"}, "notes_on_the_results": {"notes": ["Spin–orbit coupling doesn't change the gap in r²SCAN on this structure, and so is taken not to change HSE06's."], "on_the_method": {"known_error": "In our tests on 35 oxides of early transition metals to which it gave over 4 eV, HSE06's gap was always wider than the measured one, mostly an edge of absorption, by 1.0 eV on average."}}, "run_times": {"this_property": ["HSE06 single point with band energies (48 atoms, 8 k-points, bands at 5 k-points): 39 s on 16 vCPUs (AMD EPYC).", "r²SCAN+SOC single point with band energies (48 atoms, 3×3×3 k-mesh, with a search for the band edges over many further k-points): 42 s on 16 vCPUs (AMD EPYC).", "Together these used 22 vCPU-minutes.", "Of these, the runs added for a study of the band edges with spin–orbit coupling (methods run: r²SCAN+SOC) used 11 vCPU-minutes.", "A calculation may also rest on runs that weren't added for it."]}}